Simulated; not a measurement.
{"material": "amorphous AlInO₃ on GaN", "family": "amorphous insulators on GaN and silicon carbide", "design": {"channel": "GaN", "host": "Al", "guest": "In", "share": 0.5, "nitrogen": 0}, "what": "one periodic stack of amorphous AlInO₃ and GaN(0001), with two interfaces", "formula": "Al25Ga120In25H18N120O84", "method": "Quenched from the melt with the learned potential PET-MAD, and partly relaxed in r²SCAN with the channel's inner planes held. The barriers use this stack's line-up, HSE06 edges for the channel, and dielectric-dependent PBE0 edges for the vibrating glass. The channel is two mirrored halves, whose backs are capped with hydrogen and face each other across a gap.", "check_against_measurements": {"summary": "Barriers for holes were compared with 18 photoemission values from three groups, mostly of simple oxides on GaN. A change of insulator within one group's values was 0.63 eV off, against 1.03 eV for predicting no change, but among the metal oxides alone it was hardly better than predicting no change. Barriers for electrons failed the same check (1.6 eV off, no better than no change), and oxynitrides, the interface's own dipole and the other properties are unchecked.", "properties": {"barrier for holes": {"bar": "missed, with an error in a change of 0.63 eV, where 0.5 was allowed and predicting no change gives 1.03", "least_change_taken_as_resolved": "0.65 eV"}}, "failed": {"barrier for electrons": "an error in a change of 1.63 eV, against a bar of 0.50 and 1.60 for predicting no change"}}, "known_limit": "Against 12 measured cases on GaN and SiC, ten of this method's conduction edges were within about 0.8 eV, as often high as low. MgO's was about 3 eV too low, and that of an oxide of Al and Ti 1.5 eV too high. So a change in the barrier for electrons between insulators was no better than predicting none.", "caveats": ["By our own rule, a cell is partly crystallised if its cations' strongest Bragg peak is over half a perfect crystal's. Glassy ones have 0.15 to 0.4 of it, and some lie between.", "The hybrid's gaps of these glasses can miss those of real films by about 2 eV either way. Silica's is 9.9 eV against a measured 8.9 (Afanas'ev and Stesmans, 2000), and MgO's barriers on GaN are 2.3 eV for holes and 0.1 for electrons, against a measured 1.2 and 2.8 (Supardan and colleagues, 2019)."], "against_photoemission": "This very pair wasn't compared. In the check's Al₂O₃ on GaN, the insulator's conduction edge over the channel's valence edge is 0.13 eV above the median of 3 series of measurements (whose values span 0.8 eV), and the barrier for holes is within 0.1 eV of the median of 2 series of measurements (whose values span 0.8 eV). In the check's Al₀.₆₄Ti₀.₃₆O₁.₆₈ on GaN, the insulator's conduction edge over the channel's valence edge is 1.55 eV above one group's measured value, and the barrier for holes is 0.66 eV above one group's measured value. This design may miss by another amount.", "quench_ps": 13.8, "partly_crystallised": false, "strongest_bragg_peak_of_the_cations": 0.192, "barriers_ev": {"electrons": -0.647, "holes": 1.743}, "r2scan_gap_at_one_k_point_ev": 1.808, "largest_force_left_ev_angstrom": 0.085, "structure_from_learned_potential": {"lattice_angstrom": [[9.567, 5.524, 0.0], [-9.567, 5.524, 0.0], [0.0, 0.0, 46.313]], "sites_fractional": [["Ga", 0.9944, 0.493, 0.6058], ["Ga", 0.1643, 0.8296, 0.6077], ["Ga", 0.9978, 0.997, 0.6054], ["Ga", 0.1651, 0.3279, 0.6046], ["Ga", 0.329, 0.6603, 0.6073], ["Ga", 0.3358, 0.1646, 0.6052], ["Ga", 0.4993, 0.4991, 0.6067], ["Ga", 0.6607, 0.8298, 0.6044], ["Ga", 0.4982, 0.9973, 0.6052], ["Ga", 0.6644, 0.331, 0.6041], ["Ga", 0.8323, 0.6624, 0.6054], ["Ga", 0.8321, 0.1656, 0.6054], ["N", 0.1634, 0.6622, 0.5935], ["N", 0.3301, 0.9942, 0.5919], ["N", 0.1667, 0.1618, 0.5919], ["N", 0.3315, 0.4972, 0.592], ["N", 0.4926, 0.8273, 0.592], ["N", 0.4986, 0.3336, 0.5917], ["N", 0.6661, 0.6656, 0.5919], ["N", 0.8305, 0.9974, 0.5922], ["N", 0.6657, 0.1635, 0.5909], ["N", 0.8313, 0.4969, 0.591], ["N", 0.9998, 0.8314, 0.5921], ["N", 0.9987, 0.3294, 0.5914], ["Ga", 0.1666, 0.6665, 0.5507], ["Ga", 0.3326, 0.9987, 0.55], ["Ga", 0.1669, 0.166, 0.5498], ["Ga", 0.3335, 0.5001, 0.5501], ["Ga", 0.4984, 0.8323, 0.5499], ["Ga", 0.4997, 0.3338, 0.5497], ["Ga", 0.6667, 0.6662, 0.5499], ["Ga", 0.8332, 0.9999, 0.5499], ["Ga", 0.6667, 0.1661, 0.5494], ["Ga", 0.8333, 0.4998, 0.5495], ["Ga", 0.0005, 0.8331, 0.5501], ["Ga", 0.9997, 0.333, 0.5496], ["N", 0.0, 0.5, 0.5359], ["N", 0.1667, 0.8333, 0.5359], ["N", 0.0, 0.0, 0.5359], ["N", 0.1667, 0.3333, 0.5359], ["N", 0.3333, 0.6667, 0.5359], ["N", 0.3333, 0.1667, 0.5359], ["N", 0.5, 0.5, 0.5359], ["N", 0.6667, 0.8333, 0.5359], ["N", 0.5, 0.0, 0.5359], ["N", 0.6667, 0.3333, 0.5359], ["N", 0.8333, 0.6667, 0.5359], ["N", 0.8333, 0.1667, 0.5359], ["Ga", 0.0, 0.5, 0.4937], ["Ga", 0.1667, 0.8333, 0.4937], ["Ga", 0.0, 0.0, 0.4937], ["Ga", 0.1667, 0.3333, 0.4937], ["Ga", 0.3333, 0.6667, 0.4937], ["Ga", 0.3333, 0.1667, 0.4937], ["Ga", 0.5, 0.5, 0.4937], ["Ga", 0.6667, 0.8333, 0.4937], ["Ga", 0.5, 0.0, 0.4937], ["Ga", 0.6667, 0.3333, 0.4937], ["Ga", 0.8333, 0.6667, 0.4937], ["Ga", 0.8333, 0.1667, 0.4937], ["N", 0.1667, 0.6667, 0.4798], ["N", 0.3333, 1.0, 0.4798], ["N", 0.1667, 0.1667, 0.4798], ["N", 0.3333, 0.5, 0.4798], ["N", 0.5, 0.8333, 0.4798], ["N", 0.5, 0.3333, 0.4798], ["N", 0.6667, 0.6667, 0.4798], ["N", 0.8333, 1.0, 0.4798], ["N", 0.6667, 0.1667, 0.4798], ["N", 0.8333, 0.5, 0.4798], ["N", 0.0, 0.8333, 0.4798], ["N", 1.0, 0.3333, 0.4798], ["Ga", 0.1667, 0.6667, 0.4376], ["Ga", 0.3333, 1.0, 0.4376], ["Ga", 0.1667, 0.1667, 0.4376], ["Ga", 0.3333, 0.5, 0.4376], ["Ga", 0.5, 0.8333, 0.4376], ["Ga", 0.5, 0.3333, 0.4376], ["Ga", 0.6667, 0.6667, 0.4376], ["Ga", 0.8333, 1.0, 0.4376], ["Ga", 0.6667, 0.1667, 0.4376], ["Ga", 0.8333, 0.5, 0.4376], ["Ga", 0.0, 0.8333, 0.4376], ["Ga", 1.0, 0.3333, 0.4376], ["N", 0.0, 0.5, 0.4238], ["N", 0.1667, 0.8333, 0.4238], ["N", 0.0, 0.0, 0.4238], ["N", 0.1667, 0.3333, 0.4238], ["N", 0.3333, 0.6667, 0.4238], ["N", 0.3333, 0.1667, 0.4238], ["N", 0.5, 0.5, 0.4238], ["N", 0.6667, 0.8333, 0.4238], ["N", 0.5, 0.0, 0.4238], ["N", 0.6667, 0.3333, 0.4238], ["N", 0.8333, 0.6667, 0.4238], ["N", 0.8333, 0.1667, 0.4238], ["Ga", 0.0, 0.5, 0.3815], ["Ga", 0.1667, 0.8333, 0.3815], ["Ga", 0.0, 0.0, 0.3815], ["Ga", 0.1667, 0.3333, 0.3815], ["Ga", 0.3333, 0.6667, 0.3815], ["Ga", 0.3333, 0.1667, 0.3815], ["Ga", 0.5, 0.5, 0.3815], ["Ga", 0.6667, 0.8333, 0.3815], ["Ga", 0.5, 0.0, 0.3815], ["Ga", 0.6667, 0.3333, 0.3815], ["Ga", 0.8333, 0.6667, 0.3815], ["Ga", 0.8333, 0.1667, 0.3815], ["N", 0.1667, 0.6667, 0.3677], ["N", 0.3333, 1.0, 0.3677], ["N", 0.1667, 0.1667, 0.3677], ["N", 0.3333, 0.5, 0.3677], ["N", 0.5, 0.8333, 0.3677], ["N", 0.5, 0.3333, 0.3677], ["N", 0.6667, 0.6667, 0.3677], ["N", 0.8333, 1.0, 0.3677], ["N", 0.6667, 0.1667, 0.3677], ["N", 0.8333, 0.5, 0.3677], ["N", 0.0, 0.8333, 0.3677], ["N", 1.0, 0.3333, 0.3677], ["H", 0.3333, 1.0, 0.3457], ["H", 0.1667, 0.1667, 0.3457], ["H", 0.3333, 0.5, 0.3457], ["H", 0.5, 0.8333, 0.3457], ["H", 0.6667, 0.6667, 0.3457], ["H", 0.6667, 0.1667, 0.3457], ["H", 0.8333, 0.5, 0.3457], ["H", 0.0, 0.8333, 0.3457], ["H", 1.0, 0.3333, 0.3457], ["Ga", 0.0048, 0.505, 0.0012], ["Ga", 0.1742, 0.8351, 0.0036], ["Ga", 0.9989, 0.9974, 0.0017], ["Ga", 0.1644, 0.3274, 0.9997], ["Ga", 0.3327, 0.6621, 0.9975], ["Ga", 0.3342, 0.1644, 0.0003], ["Ga", 0.4997, 0.4989, 0.9975], ["Ga", 0.6647, 0.8328, 0.9982], ["Ga", 0.5003, 0.9965, 0.9986], ["Ga", 0.6699, 0.3361, 0.9969], ["Ga", 0.8355, 0.6666, 0.0006], ["Ga", 0.8346, 0.1673, 0.0006], ["N", 0.1729, 0.6663, 0.0149], ["N", 0.3403, 0.0031, 0.0153], ["N", 0.167, 0.1632, 0.0144], ["N", 0.3329, 0.4965, 0.0127], ["N", 0.4982, 0.8294, 0.0128], ["N", 0.5024, 0.3339, 0.0123], ["N", 0.6659, 0.6668, 0.0125], ["N", 0.8308, 0.9979, 0.0141], ["N", 0.6658, 0.167, 0.0123], ["N", 0.8336, 0.499, 0.0142], ["N", 0.0026, 0.8326, 0.0146], ["N", 0.001, 0.334, 0.0139], ["Ga", 0.1681, 0.666, 0.0564], ["Ga", 0.3352, 0.0012, 0.0565], ["Ga", 0.1671, 0.1665, 0.0561], ["Ga", 0.3337, 0.5, 0.055], ["Ga", 0.4994, 0.8326, 0.0551], ["Ga", 0.5011, 0.334, 0.0549], ["Ga", 0.666, 0.6668, 0.0551], ["Ga", 0.8323, 0.9993, 0.056], ["Ga", 0.666, 0.167, 0.055], ["Ga", 0.8329, 0.4992, 0.0558], ["Ga", 1.0, 0.833, 0.0564], ["Ga", 0.0004, 0.3334, 0.0559], ["N", 0.0, 0.5, 0.0699], ["N", 0.1667, 0.8333, 0.0699], ["N", 0.0, 0.0, 0.0699], ["N", 0.1667, 0.3333, 0.0699], ["N", 0.3333, 0.6667, 0.0699], ["N", 0.3333, 0.1667, 0.0699], ["N", 0.5, 0.5, 0.0699], ["N", 0.6667, 0.8333, 0.0699], ["N", 0.5, 0.0, 0.0699], ["N", 0.6667, 0.3333, 0.0699], ["N", 0.8333, 0.6667, 0.0699], ["N", 0.8333, 0.1667, 0.0699], ["Ga", 0.0, 0.5, 0.1122], ["Ga", 0.1667, 0.8333, 0.1122], ["Ga", 0.0, 0.0, 0.1122], ["Ga", 0.1667, 0.3333, 0.1122], ["Ga", 0.3333, 0.6667, 0.1122], ["Ga", 0.3333, 0.1667, 0.1122], ["Ga", 0.5, 0.5, 0.1122], ["Ga", 0.6667, 0.8333, 0.1122], ["Ga", 0.5, 0.0, 0.1122], ["Ga", 0.6667, 0.3333, 0.1122], ["Ga", 0.8333, 0.6667, 0.1122], ["Ga", 0.8333, 0.1667, 0.1122], ["N", 0.1667, 0.6667, 0.126], ["N", 0.3333, 1.0, 0.126], ["N", 0.1667, 0.1667, 0.126], ["N", 0.3333, 0.5, 0.126], ["N", 0.5, 0.8333, 0.126], ["N", 0.5, 0.3333, 0.126], ["N", 0.6667, 0.6667, 0.126], ["N", 0.8333, 1.0, 0.126], ["N", 0.6667, 0.1667, 0.126], ["N", 0.8333, 0.5, 0.126], ["N", 0.0, 0.8333, 0.126], ["N", 1.0, 0.3333, 0.126], ["Ga", 0.1667, 0.6667, 0.1682], ["Ga", 0.3333, 1.0, 0.1682], ["Ga", 0.1667, 0.1667, 0.1682], ["Ga", 0.3333, 0.5, 0.1682], ["Ga", 0.5, 0.8333, 0.1682], ["Ga", 0.5, 0.3333, 0.1682], ["Ga", 0.6667, 0.6667, 0.1682], ["Ga", 0.8333, 1.0, 0.1682], ["Ga", 0.6667, 0.1667, 0.1682], ["Ga", 0.8333, 0.5, 0.1682], ["Ga", 0.0, 0.8333, 0.1682], ["Ga", 1.0, 0.3333, 0.1682], ["N", 0.0, 0.5, 0.1821], ["N", 0.1667, 0.8333, 0.1821], ["N", 0.0, 0.0, 0.1821], ["N", 0.1667, 0.3333, 0.1821], ["N", 0.3333, 0.6667, 0.1821], ["N", 0.3333, 0.1667, 0.1821], ["N", 0.5, 0.5, 0.1821], ["N", 0.6667, 0.8333, 0.1821], ["N", 0.5, 0.0, 0.1821], ["N", 0.6667, 0.3333, 0.1821], ["N", 0.8333, 0.6667, 0.1821], ["N", 0.8333, 0.1667, 0.1821], ["Ga", 0.0, 0.5, 0.2243], ["Ga", 0.1667, 0.8333, 0.2243], ["Ga", 0.0, 0.0, 0.2243], ["Ga", 0.1667, 0.3333, 0.2243], ["Ga", 0.3333, 0.6667, 0.2243], ["Ga", 0.3333, 0.1667, 0.2243], ["Ga", 0.5, 0.5, 0.2243], ["Ga", 0.6667, 0.8333, 0.2243], ["Ga", 0.5, 0.0, 0.2243], ["Ga", 0.6667, 0.3333, 0.2243], ["Ga", 0.8333, 0.6667, 0.2243], ["Ga", 0.8333, 0.1667, 0.2243], ["N", 0.1667, 0.6667, 0.2381], ["N", 0.3333, 1.0, 0.2381], ["N", 0.1667, 0.1667, 0.2381], ["N", 0.3333, 0.5, 0.2381], ["N", 0.5, 0.8333, 0.2381], ["N", 0.5, 0.3333, 0.2381], ["N", 0.6667, 0.6667, 0.2381], ["N", 0.8333, 1.0, 0.2381], ["N", 0.6667, 0.1667, 0.2381], ["N", 0.8333, 0.5, 0.2381], ["N", 0.0, 0.8333, 0.2381], ["N", 1.0, 0.3333, 0.2381], ["H", 0.3333, 1.0, 0.2602], ["H", 0.1667, 0.1667, 0.2602], ["H", 0.3333, 0.5, 0.2602], ["H", 0.5, 0.8333, 0.2602], ["H", 0.6667, 0.6667, 0.2602], ["H", 0.6667, 0.1667, 0.2602], ["H", 0.8333, 0.5, 0.2602], ["H", 0.0, 0.8333, 0.2602], ["H", 1.0, 0.3333, 0.2602], ["O", 0.2945, 0.7692, 0.9063], ["In", 0.8815, 0.6587, 0.8732], ["In", 0.1794, 0.0054, 0.6674], ["O", 0.5611, 0.37, 0.9017], ["O", 0.5025, 0.3227, 0.6929], ["O", 0.9757, 0.9973, 0.9619], ["O", 0.8412, 0.8735, 0.8564], ["O", 0.677, 0.3818, 0.8004], ["O", 0.3858, 0.3164, 0.852], ["O", 0.7753, 0.7052, 0.9051], ["O", 0.3856, 0.5145, 0.8152], ["O", 0.9678, 0.4666, 0.6451], ["In", 0.1639, 0.7713, 0.8264], ["O", 0.6631, 0.1641, 0.6848], ["In", 0.8091, 0.809, 0.6677], ["O", 0.9039, 0.1746, 0.8552], ["O", 0.4149, 0.4334, 0.7499], ["In", 0.6499, 0.1961, 0.7822], ["O", 0.034, 0.3792, 0.9059], ["In", 0.8556, 0.5608, 0.7905], ["Al", 0.2548, 0.9601, 0.7619], ["O", 0.3569, 0.7804, 0.8013], ["O", 0.4235, 0.056, 0.9089], ["In", 0.9349, 0.1458, 0.7694], ["O", 0.8639, 0.0117, 0.8076], ["In", 0.8789, 0.3564, 0.94], ["O", 0.4764, 0.9785, 0.9586], ["Al", 0.5077, 0.051, 0.8421], ["In", 0.7022, 0.9325, 0.7293], ["Al", 0.7665, 0.7286, 0.8258], ["O", 0.7954, 0.9901, 0.6872], ["In", 0.228, 0.5622, 0.8017], ["In", 0.6809, 0.5297, 0.9349], ["O", 0.1019, 0.8528, 0.7423], ["O", 0.3292, 0.9647, 0.8541], ["Al", 0.946, 0.0482, 0.8428], ["In", 0.592, 0.3745, 0.8392], ["O", 0.8496, 0.4247, 0.6937], ["O", 0.6243, 0.9859, 0.7796], ["O", 0.2505, 0.6341, 0.8487], ["O", 0.2311, 0.5785, 0.755], ["In", 0.981, 0.6351, 0.6728], ["O", 0.1058, 0.0752, 0.701], ["O", 0.8369, 0.6601, 0.6447], ["O", 0.8801, 0.475, 0.7497], ["O", 0.9258, 0.7115, 0.8271], ["O", 0.3161, 0.2556, 0.7994], ["O", 0.5843, 0.2088, 0.8614], ["Al", 0.6792, 0.9391, 0.8126], ["O", 0.1925, 0.9315, 0.797], ["O", 0.5223, 0.8496, 0.6902], ["O", 0.6052, 0.973, 0.8416], ["Al", 0.5774, 0.2148, 0.8999], ["O", 0.6162, 0.2438, 0.7399], ["O", 0.0927, 0.3674, 0.6941], ["In", 0.1225, 0.5782, 0.8863], ["Al", 0.7623, 0.8506, 0.8927], ["O", 0.5854, 0.8129, 0.8928], ["O", 0.1558, 0.8235, 0.6482], ["In", 0.0298, 0.7153, 0.9408], ["O", 0.5177, 0.0128, 0.6447], ["O", 0.6173, 0.7594, 0.82], ["O", 0.0232, 0.53, 0.9619], ["In", 0.9992, 0.1625, 0.6757], ["O", 0.2629, 0.2735, 0.9094], ["Al", 0.2595, 0.3288, 0.8267], ["O", 0.6256, 0.6631, 0.6897], ["Al", 0.9454, 0.309, 0.8283], ["O", 0.351, 0.647, 0.9574], ["O", 0.5017, 0.5227, 0.6456], ["O", 0.3674, 0.9016, 0.7469], ["O", 0.158, 0.3182, 0.6442], ["O", 0.846, 0.675, 0.9612], ["O", 0.8436, 0.1675, 0.9605], ["Al", 0.0061, 0.9203, 0.7237], ["O", 0.951, 0.7954, 0.6953], ["O", 0.995, 0.9979, 0.6458], ["In", 0.1486, 0.1171, 0.9367], ["Al", 0.7919, 0.3214, 0.7257], ["In", 0.5338, 0.6002, 0.7794], ["Al", 0.8046, 0.3168, 0.6626], ["Al", 0.4082, 0.3708, 0.8885], ["O", 0.9311, 0.5654, 0.9082], ["O", 0.8268, 0.1693, 0.6463], ["O", 0.8543, 0.2546, 0.7959], ["O", 0.327, 0.6357, 0.6483], ["O", 0.7387, 0.6639, 0.788], ["O", 0.9289, 0.4162, 0.8545], ["In", 0.4621, 0.6863, 0.8573], ["Al", 0.4642, 0.1972, 0.7202], ["O", 0.0679, 0.6188, 0.7931], ["O", 0.4754, 0.1096, 0.8091], ["O", 0.4023, 0.5276, 0.8912], ["O", 0.6805, 0.5799, 0.8504], ["O", 0.3836, 0.054, 0.6936], ["In", 0.0824, 0.638, 0.7444], ["Al", 0.658, 0.0094, 0.6666], ["O", 0.1389, 0.2511, 0.7545], ["O", 0.1278, 0.1375, 0.8401], ["O", 0.672, 0.8684, 0.9581], ["O", 0.331, 0.1362, 0.7477], ["Al", 0.3311, 0.9931, 0.9444], ["Al", 0.4536, 0.8416, 0.7702], ["In", 0.3432, 0.8509, 0.7011], ["O", 0.32, 0.132, 0.9609], ["O", 0.1636, 0.3034, 0.9606], ["Al", 0.5133, 0.1642, 0.6632], ["O", 0.6963, 0.3597, 0.9569], ["O", 0.5325, 0.7568, 0.7515], ["O", 0.1043, 0.7602, 0.8704], ["Al", 0.2184, 0.4661, 0.6663], ["O", 0.1647, 0.933, 0.9181], ["O", 0.747, 0.2384, 0.9049], ["Al", 0.2996, 0.2644, 0.7634], ["In", 0.2387, 0.436, 0.7286], ["In", 0.2802, 0.0911, 0.8265], ["O", 0.8662, 0.0093, 0.9103], ["In", 0.4834, 0.8216, 0.9318], ["Al", 0.891, 0.2821, 0.8822], ["O", 0.6585, 0.3111, 0.6434], ["O", 0.1158, 0.3556, 0.8174], ["O", 0.8914, 0.955, 0.7441], ["O", 0.8172, 0.1738, 0.7362], ["O", 0.5028, 0.498, 0.9572], ["Al", 0.8343, 0.0126, 0.9468], ["Al", 0.2629, 0.9011, 0.8904], ["Al", 0.4998, 0.6918, 0.668], ["In", 0.313, 0.4622, 0.9358], ["O", 0.6413, 0.8343, 0.6446], ["Al", 0.515, 0.4792, 0.682], ["O", 0.3657, 0.5099, 0.6901], ["O", 0.1534, 0.6728, 0.701], ["O", 0.2014, 0.8404, 0.9647], ["O", 0.3573, 0.1523, 0.6444]]}, "structure_after_r2scan": {"lattice_angstrom": [[9.567, 5.524, 0.0], [-9.567, 5.524, 0.0], [0.0, 0.0, 46.313]], "sites_fractional": [["Ga", 0.9941, 0.4941, 0.6058], ["Ga", 0.1642, 0.8308, 0.6078], ["Ga", 0.9976, 0.9979, 0.6052], ["Ga", 0.1654, 0.3293, 0.6045], ["Ga", 0.3286, 0.6617, 0.607], ["Ga", 0.3355, 0.1657, 0.6051], ["Ga", 0.499, 0.5006, 0.6068], ["Ga", 0.6605, 0.8313, 0.6044], ["Ga", 0.498, 0.9986, 0.6052], ["Ga", 0.664, 0.3322, 0.604], ["Ga", 0.8319, 0.6633, 0.6055], ["Ga", 0.8319, 0.167, 0.6052], ["N", 0.163, 0.6634, 0.5936], ["N", 0.3301, 0.9953, 0.592], ["N", 0.1665, 0.163, 0.592], ["N", 0.3316, 0.4986, 0.592], ["N", 0.4925, 0.8288, 0.592], ["N", 0.4984, 0.335, 0.5918], ["N", 0.6659, 0.6669, 0.592], ["N", 0.8304, 0.9988, 0.5923], ["N", 0.6654, 0.1647, 0.5909], ["N", 0.8311, 0.4979, 0.5912], ["N", 0.9996, 0.8322, 0.5922], ["N", 0.9987, 0.3307, 0.5914], ["Ga", 0.1665, 0.6666, 0.5506], ["Ga", 0.3325, 0.9988, 0.55], ["Ga", 0.1669, 0.1662, 0.5497], ["Ga", 0.3336, 0.5003, 0.55], ["Ga", 0.4984, 0.8326, 0.5498], ["Ga", 0.4998, 0.3341, 0.5497], ["Ga", 0.6667, 0.6663, 0.5499], ["Ga", 0.8331, 0.0001, 0.5498], ["Ga", 0.6666, 0.1663, 0.5494], ["Ga", 0.8333, 0.5, 0.5495], ["Ga", 0.0004, 0.8331, 0.5501], ["Ga", 0.9997, 0.3332, 0.5496], ["N", 0.0, 0.5, 0.5359], ["N", 0.1667, 0.8333, 0.5359], ["N", 0.0, 0.0, 0.5359], ["N", 0.1667, 0.3333, 0.5359], ["N", 0.3333, 0.6667, 0.5359], ["N", 0.3333, 0.1667, 0.5359], ["N", 0.5, 0.5, 0.5359], ["N", 0.6667, 0.8333, 0.5359], ["N", 0.5, 0.0, 0.5359], ["N", 0.6667, 0.3333, 0.5359], ["N", 0.8333, 0.6667, 0.5359], ["N", 0.8333, 0.1667, 0.5359], ["Ga", 0.0, 0.5, 0.4937], ["Ga", 0.1667, 0.8333, 0.4937], ["Ga", 0.0, 0.0, 0.4937], ["Ga", 0.1667, 0.3333, 0.4937], ["Ga", 0.3333, 0.6667, 0.4937], ["Ga", 0.3333, 0.1667, 0.4937], ["Ga", 0.5, 0.5, 0.4937], ["Ga", 0.6667, 0.8333, 0.4937], ["Ga", 0.5, 0.0, 0.4937], ["Ga", 0.6667, 0.3333, 0.4937], ["Ga", 0.8333, 0.6667, 0.4937], ["Ga", 0.8333, 0.1667, 0.4937], ["N", 0.1667, 0.6667, 0.4798], ["N", 0.3333, 1.0, 0.4798], ["N", 0.1667, 0.1667, 0.4798], ["N", 0.3333, 0.5, 0.4798], ["N", 0.5, 0.8333, 0.4798], ["N", 0.5, 0.3333, 0.4798], ["N", 0.6667, 0.6667, 0.4798], ["N", 0.8333, 1.0, 0.4798], ["N", 0.6667, 0.1667, 0.4798], ["N", 0.8333, 0.5, 0.4798], ["N", 0.0, 0.8333, 0.4798], ["N", 1.0, 0.3333, 0.4798], ["Ga", 0.1667, 0.6667, 0.4376], ["Ga", 0.3333, 1.0, 0.4376], ["Ga", 0.1667, 0.1667, 0.4376], ["Ga", 0.3333, 0.5, 0.4376], ["Ga", 0.5, 0.8333, 0.4376], ["Ga", 0.5, 0.3333, 0.4376], ["Ga", 0.6667, 0.6667, 0.4376], ["Ga", 0.8333, 1.0, 0.4376], ["Ga", 0.6667, 0.1667, 0.4376], ["Ga", 0.8333, 0.5, 0.4376], ["Ga", 0.0, 0.8333, 0.4376], ["Ga", 1.0, 0.3333, 0.4376], ["N", 0.0, 0.5, 0.4238], ["N", 0.1667, 0.8333, 0.4238], ["N", 0.0, 0.0, 0.4238], ["N", 0.1667, 0.3333, 0.4238], ["N", 0.3333, 0.6667, 0.4238], ["N", 0.3333, 0.1667, 0.4238], ["N", 0.5, 0.5, 0.4238], ["N", 0.6667, 0.8333, 0.4238], ["N", 0.5, 0.0, 0.4238], ["N", 0.6667, 0.3333, 0.4238], ["N", 0.8333, 0.6667, 0.4238], ["N", 0.8333, 0.1667, 0.4238], ["Ga", 0.0, 0.5, 0.3815], ["Ga", 0.1667, 0.8333, 0.3815], ["Ga", 0.0, 0.0, 0.3815], ["Ga", 0.1667, 0.3333, 0.3815], ["Ga", 0.3333, 0.6667, 0.3815], ["Ga", 0.3333, 0.1667, 0.3815], ["Ga", 0.5, 0.5, 0.3815], ["Ga", 0.6667, 0.8333, 0.3815], ["Ga", 0.5, 0.0, 0.3815], ["Ga", 0.6667, 0.3333, 0.3815], ["Ga", 0.8333, 0.6667, 0.3815], ["Ga", 0.8333, 0.1667, 0.3815], ["N", 0.1667, 0.6667, 0.3677], ["N", 0.3333, 1.0, 0.3677], ["N", 0.1667, 0.1667, 0.3677], ["N", 0.3333, 0.5, 0.3677], ["N", 0.5, 0.8333, 0.3677], ["N", 0.5, 0.3333, 0.3677], ["N", 0.6667, 0.6667, 0.3677], ["N", 0.8333, 1.0, 0.3677], ["N", 0.6667, 0.1667, 0.3677], ["N", 0.8333, 0.5, 0.3677], ["N", 0.0, 0.8333, 0.3677], ["N", 1.0, 0.3333, 0.3677], ["H", 0.3333, 1.0, 0.3457], ["H", 0.1667, 0.1667, 0.3457], ["H", 0.3333, 0.5, 0.3457], ["H", 0.5, 0.8333, 0.3457], ["H", 0.6667, 0.6667, 0.3457], ["H", 0.6667, 0.1667, 0.3457], ["H", 0.8333, 0.5, 0.3457], ["H", 0.0, 0.8333, 0.3457], ["H", 1.0, 0.3333, 0.3457], ["Ga", 0.0061, 0.5086, 0.0014], ["Ga", 0.1754, 0.8377, 0.0035], ["Ga", 0.0015, 0.0008, 0.0023], ["Ga", 0.1656, 0.3308, 1.0], ["Ga", 0.3346, 0.6659, 0.9982], ["Ga", 0.3347, 0.1678, 0.0005], ["Ga", 0.5008, 0.5021, 0.9981], ["Ga", 0.6673, 0.8367, 0.9988], ["Ga", 0.5013, 0.0004, 0.9992], ["Ga", 0.6709, 0.3394, 0.9974], ["Ga", 0.8361, 0.6693, 0.0012], ["Ga", 0.836, 0.1708, 0.001], ["N", 0.1744, 0.6697, 0.015], ["N", 0.3408, 0.0061, 0.0153], ["N", 0.1686, 0.167, 0.0147], ["N", 0.3342, 0.4997, 0.013], ["N", 0.5003, 0.8333, 0.013], ["N", 0.5033, 0.3367, 0.0124], ["N", 0.6669, 0.6698, 0.0128], ["N", 0.8331, 0.0016, 0.0144], ["N", 0.6673, 0.1702, 0.0125], ["N", 0.8347, 0.5018, 0.0144], ["N", 0.0041, 0.8351, 0.0147], ["N", 0.0024, 0.3375, 0.014], ["Ga", 0.1682, 0.6665, 0.0565], ["Ga", 0.3352, 0.0015, 0.0566], ["Ga", 0.1674, 0.1671, 0.0564], ["Ga", 0.3337, 0.5003, 0.0553], ["Ga", 0.4996, 0.8331, 0.0553], ["Ga", 0.5011, 0.3342, 0.0551], ["Ga", 0.6661, 0.6671, 0.0554], ["Ga", 0.8325, 0.9998, 0.0562], ["Ga", 0.6662, 0.1675, 0.0552], ["Ga", 0.8329, 0.4995, 0.056], ["Ga", 0.0002, 0.8333, 0.0566], ["Ga", 0.0006, 0.3339, 0.056], ["N", 0.0, 0.5, 0.0699], ["N", 0.1667, 0.8333, 0.0699], ["N", 0.0, 0.0, 0.0699], ["N", 0.1667, 0.3333, 0.0699], ["N", 0.3333, 0.6667, 0.0699], ["N", 0.3333, 0.1667, 0.0699], ["N", 0.5, 0.5, 0.0699], ["N", 0.6667, 0.8333, 0.0699], ["N", 0.5, 0.0, 0.0699], ["N", 0.6667, 0.3333, 0.0699], ["N", 0.8333, 0.6667, 0.0699], ["N", 0.8333, 0.1667, 0.0699], ["Ga", 0.0, 0.5, 0.1122], ["Ga", 0.1667, 0.8333, 0.1122], ["Ga", 0.0, 0.0, 0.1122], ["Ga", 0.1667, 0.3333, 0.1122], ["Ga", 0.3333, 0.6667, 0.1122], ["Ga", 0.3333, 0.1667, 0.1122], ["Ga", 0.5, 0.5, 0.1122], ["Ga", 0.6667, 0.8333, 0.1122], ["Ga", 0.5, 0.0, 0.1122], ["Ga", 0.6667, 0.3333, 0.1122], ["Ga", 0.8333, 0.6667, 0.1122], ["Ga", 0.8333, 0.1667, 0.1122], ["N", 0.1667, 0.6667, 0.126], ["N", 0.3333, 1.0, 0.126], ["N", 0.1667, 0.1667, 0.126], ["N", 0.3333, 0.5, 0.126], ["N", 0.5, 0.8333, 0.126], ["N", 0.5, 0.3333, 0.126], ["N", 0.6667, 0.6667, 0.126], ["N", 0.8333, 1.0, 0.126], ["N", 0.6667, 0.1667, 0.126], ["N", 0.8333, 0.5, 0.126], ["N", 0.0, 0.8333, 0.126], ["N", 1.0, 0.3333, 0.126], ["Ga", 0.1667, 0.6667, 0.1682], ["Ga", 0.3333, 1.0, 0.1682], ["Ga", 0.1667, 0.1667, 0.1682], ["Ga", 0.3333, 0.5, 0.1682], ["Ga", 0.5, 0.8333, 0.1682], ["Ga", 0.5, 0.3333, 0.1682], ["Ga", 0.6667, 0.6667, 0.1682], ["Ga", 0.8333, 1.0, 0.1682], ["Ga", 0.6667, 0.1667, 0.1682], ["Ga", 0.8333, 0.5, 0.1682], ["Ga", 0.0, 0.8333, 0.1682], ["Ga", 1.0, 0.3333, 0.1682], ["N", 0.0, 0.5, 0.1821], ["N", 0.1667, 0.8333, 0.1821], ["N", 0.0, 0.0, 0.1821], ["N", 0.1667, 0.3333, 0.1821], ["N", 0.3333, 0.6667, 0.1821], ["N", 0.3333, 0.1667, 0.1821], ["N", 0.5, 0.5, 0.1821], ["N", 0.6667, 0.8333, 0.1821], ["N", 0.5, 0.0, 0.1821], ["N", 0.6667, 0.3333, 0.1821], ["N", 0.8333, 0.6667, 0.1821], ["N", 0.8333, 0.1667, 0.1821], ["Ga", 0.0, 0.5, 0.2243], ["Ga", 0.1667, 0.8333, 0.2243], ["Ga", 0.0, 0.0, 0.2243], ["Ga", 0.1667, 0.3333, 0.2243], ["Ga", 0.3333, 0.6667, 0.2243], ["Ga", 0.3333, 0.1667, 0.2243], ["Ga", 0.5, 0.5, 0.2243], ["Ga", 0.6667, 0.8333, 0.2243], ["Ga", 0.5, 0.0, 0.2243], ["Ga", 0.6667, 0.3333, 0.2243], ["Ga", 0.8333, 0.6667, 0.2243], ["Ga", 0.8333, 0.1667, 0.2243], ["N", 0.1667, 0.6667, 0.2381], ["N", 0.3333, 1.0, 0.2381], ["N", 0.1667, 0.1667, 0.2381], ["N", 0.3333, 0.5, 0.2381], ["N", 0.5, 0.8333, 0.2381], ["N", 0.5, 0.3333, 0.2381], ["N", 0.6667, 0.6667, 0.2381], ["N", 0.8333, 1.0, 0.2381], ["N", 0.6667, 0.1667, 0.2381], ["N", 0.8333, 0.5, 0.2381], ["N", 0.0, 0.8333, 0.2381], ["N", 1.0, 0.3333, 0.2381], ["H", 0.3333, 1.0, 0.2602], ["H", 0.1667, 0.1667, 0.2602], ["H", 0.3333, 0.5, 0.2602], ["H", 0.5, 0.8333, 0.2602], ["H", 0.6667, 0.6667, 0.2602], ["H", 0.6667, 0.1667, 0.2602], ["H", 0.8333, 0.5, 0.2602], ["H", 0.0, 0.8333, 0.2602], ["H", 1.0, 0.3333, 0.2602], ["O", 0.3068, 0.7795, 0.9045], ["In", 0.8813, 0.6563, 0.8731], ["In", 0.1786, 0.0091, 0.6674], ["O", 0.5591, 0.3789, 0.9018], ["O", 0.499, 0.3277, 0.6929], ["O", 0.9815, 0.0051, 0.9628], ["O", 0.8423, 0.8822, 0.8574], ["O", 0.6776, 0.3916, 0.7998], ["O", 0.3852, 0.3318, 0.8516], ["O", 0.7815, 0.7107, 0.9054], ["O", 0.382, 0.5155, 0.8105], ["O", 0.9669, 0.4696, 0.6452], ["In", 0.16, 0.7767, 0.8264], ["O", 0.6627, 0.1683, 0.685], ["In", 0.8074, 0.8116, 0.6675], ["O", 0.8983, 0.1829, 0.8555], ["O", 0.4105, 0.4351, 0.7486], ["In", 0.6495, 0.2053, 0.7821], ["O", 0.0349, 0.3875, 0.9056], ["In", 0.8544, 0.5721, 0.7903], ["Al", 0.2516, 0.9645, 0.7615], ["O", 0.3524, 0.7892, 0.8009], ["O", 0.425, 0.0636, 0.9093], ["In", 0.9283, 0.1483, 0.7702], ["O", 0.8565, 0.0171, 0.809], ["In", 0.8794, 0.3628, 0.9405], ["O", 0.4757, 0.9854, 0.9593], ["Al", 0.5031, 0.0597, 0.8427], ["In", 0.7016, 0.9387, 0.7284], ["Al", 0.7635, 0.7348, 0.827], ["O", 0.7959, 0.9956, 0.687], ["In", 0.23, 0.5714, 0.8014], ["In", 0.6798, 0.5341, 0.9354], ["O", 0.0973, 0.8554, 0.7427], ["O", 0.325, 0.9754, 0.8544], ["Al", 0.9433, 0.0567, 0.8436], ["In", 0.5868, 0.3784, 0.8381], ["O", 0.8477, 0.429, 0.6938], ["O", 0.6197, 0.9945, 0.7822], ["O", 0.2542, 0.6432, 0.8486], ["O", 0.2293, 0.5846, 0.7546], ["In", 0.9804, 0.6387, 0.6727], ["O", 0.1041, 0.0785, 0.701], ["O", 0.836, 0.6626, 0.6449], ["O", 0.8757, 0.4782, 0.7498], ["O", 0.9263, 0.7213, 0.8271], ["O", 0.3092, 0.2565, 0.799], ["O", 0.5852, 0.2179, 0.8618], ["Al", 0.6713, 0.9414, 0.8145], ["O", 0.1921, 0.9374, 0.7969], ["O", 0.5221, 0.8547, 0.6903], ["O", 0.5829, 0.9618, 0.8438], ["Al", 0.5765, 0.2243, 0.9001], ["O", 0.6109, 0.2495, 0.7399], ["O", 0.0907, 0.3702, 0.6938], ["In", 0.1286, 0.5869, 0.8865], ["Al", 0.7734, 0.8597, 0.8943], ["O", 0.6, 0.8316, 0.8957], ["O", 0.1548, 0.8263, 0.6485], ["In", 0.0263, 0.7235, 0.9409], ["O", 0.517, 0.0162, 0.6448], ["O", 0.6139, 0.7637, 0.8225], ["O", 0.0219, 0.5369, 0.9623], ["In", 0.9995, 0.1663, 0.6749], ["O", 0.2665, 0.2874, 0.9092], ["Al", 0.2602, 0.3392, 0.8257], ["O", 0.6241, 0.6679, 0.6899], ["Al", 0.9448, 0.3198, 0.8285], ["O", 0.3527, 0.6561, 0.9579], ["O", 0.5008, 0.5281, 0.6457], ["O", 0.3677, 0.9102, 0.7468], ["O", 0.1589, 0.3221, 0.6441], ["O", 0.8434, 0.6794, 0.9618], ["O", 0.8461, 0.1735, 0.9607], ["Al", 0.0033, 0.924, 0.7237], ["O", 0.948, 0.7981, 0.6956], ["O", 0.9942, 0.0004, 0.6458], ["In", 0.1489, 0.1272, 0.9359], ["Al", 0.7861, 0.3247, 0.7255], ["In", 0.533, 0.6042, 0.7775], ["Al", 0.8039, 0.3207, 0.6626], ["Al", 0.4106, 0.3886, 0.888], ["O", 0.9335, 0.5704, 0.9088], ["O", 0.8254, 0.1726, 0.6462], ["O", 0.8532, 0.2622, 0.7964], ["O", 0.3256, 0.6397, 0.6482], ["O", 0.7359, 0.6729, 0.7887], ["O", 0.9264, 0.4266, 0.8546], ["In", 0.4677, 0.7222, 0.8607], ["Al", 0.459, 0.2021, 0.7201], ["O", 0.0645, 0.6226, 0.7932], ["O", 0.4767, 0.124, 0.8101], ["O", 0.4056, 0.5459, 0.8918], ["O", 0.6842, 0.583, 0.8509], ["O", 0.3823, 0.0585, 0.6936], ["In", 0.0786, 0.6404, 0.7444], ["Al", 0.6582, 0.0141, 0.6663], ["O", 0.133, 0.2575, 0.7552], ["O", 0.1247, 0.1456, 0.8405], ["O", 0.6774, 0.8766, 0.9588], ["O", 0.3248, 0.1399, 0.7473], ["Al", 0.3309, 0.0004, 0.9447], ["Al", 0.454, 0.8524, 0.7706], ["In", 0.3425, 0.8556, 0.701], ["O", 0.318, 0.1382, 0.961], ["O", 0.166, 0.3109, 0.9608], ["Al", 0.5122, 0.1674, 0.6631], ["O", 0.6964, 0.3652, 0.9573], ["O", 0.536, 0.7699, 0.7521], ["O", 0.1053, 0.7645, 0.8708], ["Al", 0.2174, 0.4701, 0.6661], ["O", 0.1662, 0.9391, 0.918], ["O", 0.7465, 0.2478, 0.9053], ["Al", 0.2942, 0.2687, 0.763], ["In", 0.2343, 0.4405, 0.7284], ["In", 0.2732, 0.0961, 0.8266], ["O", 0.8832, 0.0187, 0.9115], ["In", 0.489, 0.8322, 0.9334], ["Al", 0.8896, 0.2939, 0.8822], ["O", 0.6575, 0.3138, 0.6435], ["O", 0.1158, 0.367, 0.8189], ["O", 0.8888, 0.9595, 0.7444], ["O", 0.8083, 0.1752, 0.7372], ["O", 0.5033, 0.5051, 0.9577], ["Al", 0.8408, 0.02, 0.9476], ["Al", 0.2647, 0.9085, 0.8906], ["Al", 0.4984, 0.6966, 0.6678], ["In", 0.3147, 0.4719, 0.9364], ["O", 0.6407, 0.8388, 0.6446], ["Al", 0.5123, 0.4843, 0.6821], ["O", 0.3641, 0.5166, 0.6902], ["O", 0.1519, 0.6782, 0.7013], ["O", 0.201, 0.8459, 0.9645], ["O", 0.3565, 0.1552, 0.6444]]}, "definitions": "The barrier for holes is the channel's valence edge less the insulator's, and that for electrons is the insulator's conduction edge less the channel's. By our own rule, the glass's valence edge passes over one filled level for every 20 anions, which in oxides usually puts it 0.2 to 0.7 eV under the highest, and with nitrogen can put it further. Its conduction edge passes over up to as many empty levels that are spread over fewer than ten atoms.", "run_times": ["r²SCAN and HSE06 on the channel's crystal (4 atoms): 11 s on 16 vCPUs (Intel Xeon).", "melt, quench and vibrations of the glass with PET-MAD, 6 runs (120 atoms): 2,174 to 2,295 s each on 4 vCPUs (AMD EPYC).", "r²SCAN relaxation of the glass in the DFT code, 6 runs (120 atoms): 170 to 419 s each on 16 vCPUs (AMD EPYC).", "levels of the glass in the DFT code, once with HSE06 and twice with dielectric-dependent PBE0, 6 runs (120 atoms): 229 to 1,164 s each on 16 vCPUs (AMD EPYC, Intel Xeon).", "melt and quench of the insulator on the channel with PET-MAD, 10 runs (302 atoms): 689 to 1,858 s each on 16 vCPUs (AMD EPYC, Intel Xeon).", "r²SCAN relaxation of the stack in the DFT code, 10 runs (392 atoms): 281 to 630 s each on 16 vCPUs (AMD EPYC, Intel Xeon)."]}